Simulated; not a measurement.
{"material": "amorphous Al₆₂Si₃₁Hf₇ oxide", "family": "amorphous high-κ oxides", "design": {"base": "Al", "second": "Si", "second_percent": 31, "third": "Hf", "third_percent": 7, "fourth": null, "fourth_percent": 0, "nitrogen": 0}, "nominal_atomic_percent": {"Al": 23.05, "Hf": 2.6, "O": 62.83, "Si": 11.52}, "method": "One cell of this glass, which learned potentials quenched from the melt and DFT then relaxed. One cell's values scatter about the glass's. Springs kept the hot anions from pairing. So fast a quench leaves more disorder than a real glass has, and the composition may really crystallise or unmix. VASP then calculated the cells in r²SCAN+rVV10 at one k-point, without spin. A cell counts as relaxed if no force is over 0.15 eV/Å. A learned potential proposes how the ions follow a strain or a field, and directions in which it slides are pinned. That can leave one cell's modulus a fifth too high. The moduli are Voigt's averages, an upper bound. Neighbours are counted within 1.32 times the cation's usual distance to its three nearest anions, and their means are over the cations. The mean bond length averages each kind of bond's median. The formation energy is from the elements' crystals and molecules, whose runs had their own cutoff and k-meshes, with no correction. The electrons' responses are plain r²SCAN's. The spectrum is of independent electrons on a finer mesh, with the empty bands raised by HSE06's shift. Tauc's line is fitted where α is 30,000 to 200,000 per cm, and no gap is given where it ends well below the cells' lowest transitions. The index is at 633 nm, from ε∞ in a finite field, with that spectrum's dispersion.", "check_against_measurements": {"summary": "Against measurements on dense films and bulk glasses of oxides and oxynitrides, this method's mean error, and its root-mean-square error in a change, were: density 1% low and 5% (45 cases); Young's modulus 18% low and 21% (29 cases); index 1% high and 3% (34 cases); dielectric constant κ 3% low and 37% (76 cases); Tauc gap 13% low and 23% (31 cases, and 1 with no value). Over amorphous materials of all sorts, they were 1% high and 2% for 50 bond lengths, and 1% high and 13% for 53 coordination numbers. No formation energy or thermal conductivity was compared.", "properties": {"density": {"bar": "met", "least_change_taken_as_resolved": "12%"}, "Young's modulus": {"bar": "missed, with an error in a change of 21% (23% among films), against a bar of 11% and 64% for predicting no change", "least_change_taken_as_resolved": "26%"}, "refractive index": {"bar": "missed, with an error in a change of 4.1% among films, against a bar of 3.5% and 19% for predicting no change", "least_change_taken_as_resolved": "7%"}, "dielectric constant κ": {"bar": "missed, with an error in a change of 37% (45% among films), against a bar of 15% and 90% for predicting no change", "least_change_taken_as_resolved": "57%"}, "Tauc gap": {"bar": "missed, with an error in a change of 23%, against a bar of 9% and 39% for predicting no change", "least_change_taken_as_resolved": "26%"}, "mean bond length": {"bar": "missed, with an error in a change of 2.7% among films, against a bar of 2% and 22% for predicting no change", "least_change_taken_as_resolved": "4%"}, "mean coordination number": {"bar": "missed, with an error in a change of 13% (15% among films), against a bar of 10% and 69% for predicting no change", "least_change_taken_as_resolved": "17%"}}}, "atoms_in_the_cell": {"Al": 22, "Hf": 3, "O": 61, "Si": 11}, "density_g_per_cm3": 3.472, "youngs_modulus_gpa": 128.127, "mean_coordination": 4.528, "mean_bond_length_angstrom": 1.798, "formation_energy_ev_per_atom": -3.169, "bulk_modulus_gpa": 89.954, "shear_modulus_gpa": 50.739, "failures": [], "structure_from_the_learned_potential": {"cubic_cell_side_angstrom": 10.504, "positions_angstrom": {"Al": [[6.871, 8.332, 6.79], [0.734, 6.819, 0.087], [3.957, 8.318, 6.475], [0.771, 1.705, 8.293], [1.706, 4.259, 9.084], [10.372, 6.082, 7.721], [8.495, 1.323, 9.097], [0.752, 10.414, 2.689], [1.77, 10.116, 6.305], [7.623, 8.889, 9.976], [7.297, 5.06, 7.485], [2.745, 9.556, 9.094], [9.438, 3.434, 6.984], [6.717, 0.146, 3.701], [1.887, 8.041, 4.024], [4.943, 7.982, 3.598], [3.562, 1.566, 10.106], [5.74, 10.15, 8.448], [0.816, 2.096, 0.659], [4.551, 2.82, 2.297], [7.648, 6.574, 4.816], [6.463, 2.045, 6.627]], "Hf": [[9.082, 0.737, 5.555], [1.561, 4.676, 2.072], [3.002, 2.967, 6.848]], "O": [[8.675, 2.944, 2.982], [4.388, 6.926, 7.419], [8.959, 10.079, 9.628], [8.064, 7.365, 0.127], [3.182, 10.452, 5.321], [3.327, 4.044, 2.192], [5.382, 9.362, 6.727], [4.996, 1.982, 0.621], [8.334, 7.371, 2.631], [3.235, 4.694, 8.187], [2.551, 2.473, 8.935], [2.388, 9.729, 3.076], [6.379, 7.707, 4.503], [6.773, 0.875, 2.178], [10.228, 1.892, 9.755], [7.069, 1.105, 5.178], [0.63, 2.707, 2.296], [1.701, 6.276, 3.764], [0.286, 8.441, 10.486], [2.188, 6.465, 1.048], [3.886, 1.573, 3.317], [1.286, 3.865, 0.231], [10.131, 6.003, 1.19], [6.869, 0.975, 8.016], [4.109, 0.218, 9.044], [6.049, 3.46, 2.838], [4.336, 6.22, 10.068], [2.362, 1.266, 0.766], [0.683, 3.51, 7.75], [5.097, 9.807, 3.587], [10.454, 0.999, 3.9], [7.719, 5.06, 1.592], [4.791, 2.413, 6.584], [9.027, 4.961, 7.91], [0.367, 4.315, 3.872], [5.876, 4.98, 8.413], [7.317, 6.587, 6.567], [0.455, 5.697, 6.145], [7.719, 5.003, 4.221], [2.643, 9.03, 7.44], [10.471, 10.142, 6.498], [9.724, 2.728, 5.331], [2.509, 4.197, 5.37], [3.158, 8.509, 10.374], [0.06, 0.276, 1.138], [7.584, 2.02, 10.403], [4.47, 7.446, 2.014], [8.348, 9.833, 3.749], [1.745, 1.335, 6.831], [6.743, 8.609, 8.536], [1.03, 8.484, 5.48], [9.252, 7.589, 4.896], [0.958, 5.936, 9.088], [7.532, 3.441, 6.763], [0.162, 8.74, 3.016], [9.946, 7.735, 7.612], [9.358, 1.67, 7.522], [8.32, 9.303, 6.33], [3.582, 7.87, 4.747], [6.378, 10.181, 10.388], [1.151, 10.436, 9.118]], "Si": [[10.151, 2.761, 3.66], [9.149, 8.45, 3.48], [1.305, 5.167, 4.936], [3.64, 0.105, 3.812], [9.918, 8.555, 6.256], [6.482, 1.159, 0.653], [7.502, 4.086, 2.91], [4.484, 5.755, 8.504], [10.504, 9.967, 10.217], [8.55, 6.397, 1.306], [3.641, 7.194, 0.653]]}}, "structure_relaxed_by_dft": {"cubic_cell_side_angstrom": 10.49, "positions_angstrom": {"Al": [[6.851, 8.321, 6.761], [0.737, 6.812, 0.086], [3.946, 8.303, 6.465], [0.769, 1.704, 8.284], [1.707, 4.252, 9.073], [10.363, 6.076, 7.714], [8.473, 1.324, 9.081], [0.765, 10.403, 2.678], [1.766, 10.108, 6.295], [7.606, 8.869, 9.948], [7.295, 5.049, 7.482], [2.74, 9.548, 9.08], [9.43, 3.431, 6.978], [6.714, 0.141, 3.703], [1.876, 8.035, 4.01], [4.939, 7.965, 3.603], [3.554, 1.564, 10.103], [5.727, 10.14, 8.426], [0.806, 2.099, 0.654], [4.536, 2.825, 2.29], [7.641, 6.563, 4.821], [6.454, 2.042, 6.613]], "Hf": [[9.077, 0.739, 5.55], [1.546, 4.678, 2.069], [2.997, 2.969, 6.846]], "O": [[8.656, 2.928, 2.984], [4.384, 6.911, 7.4], [8.936, 10.066, 9.607], [8.045, 7.34, 0.11], [3.169, 10.443, 5.308], [3.318, 4.049, 2.184], [5.361, 9.357, 6.714], [4.981, 1.981, 0.629], [8.329, 7.364, 2.614], [3.238, 4.682, 8.183], [2.542, 2.466, 8.93], [2.396, 9.708, 3.061], [6.375, 7.706, 4.523], [6.763, 0.86, 2.177], [10.209, 1.881, 9.744], [7.061, 1.104, 5.172], [0.612, 2.713, 2.283], [1.69, 6.273, 3.749], [0.275, 8.43, 10.487], [2.188, 6.462, 1.048], [3.88, 1.577, 3.307], [1.284, 3.863, 0.229], [10.124, 5.99, 1.189], [6.863, 0.975, 8.0], [4.103, 0.222, 9.034], [6.032, 3.455, 2.844], [4.336, 6.22, 10.055], [2.346, 1.253, 0.772], [0.687, 3.51, 7.738], [5.095, 9.789, 3.592], [10.459, 0.999, 3.899], [7.708, 5.039, 1.581], [4.784, 2.408, 6.577], [9.022, 4.954, 7.909], [0.377, 4.302, 3.871], [5.876, 4.962, 8.413], [7.315, 6.574, 6.569], [0.457, 5.697, 6.138], [7.724, 5.002, 4.208], [2.637, 9.019, 7.429], [10.456, 10.133, 6.488], [9.721, 2.726, 5.329], [2.518, 4.201, 5.363], [3.157, 8.512, 10.367], [0.043, 0.273, 1.14], [7.564, 2.028, 10.384], [4.476, 7.441, 2.013], [8.347, 9.821, 3.738], [1.744, 1.336, 6.824], [6.729, 8.598, 8.509], [1.024, 8.47, 5.476], [9.238, 7.569, 4.887], [0.967, 5.93, 9.076], [7.528, 3.436, 6.753], [0.181, 8.724, 3.015], [9.931, 7.727, 7.618], [9.349, 1.666, 7.513], [8.307, 9.288, 6.313], [3.571, 7.858, 4.743], [6.368, 10.167, 10.365], [1.142, 10.419, 9.1]], "Si": [[10.136, 2.754, 3.657], [9.146, 8.436, 3.47], [1.31, 5.168, 4.929], [3.64, 0.106, 3.802], [9.904, 8.538, 6.252], [6.469, 1.158, 0.655], [7.49, 4.074, 2.906], [4.484, 5.745, 8.495], [10.479, 9.955, 10.202], [8.538, 6.379, 1.296], [3.638, 7.189, 0.656]]}}, "run_times": ["melt and quench on the learned potential PET-MAD-S 1.6 (with VASP's single points, to correct its pressure), 6 runs (97 to 102 atoms): 2,826 to 8,153 s each on 4 vCPUs (AMD EPYC, Intel Xeon).", "r²SCAN+rVV10 relaxation in VASP, 6 runs (97 to 102 atoms): 194 to 546 s each on 16 vCPUs (AMD EPYC, Intel Xeon).", "r²SCAN response to a field in VASP, 4 runs (97 to 102 atoms): 421 to 845 s each on 16 vCPUs (AMD EPYC, Intel Xeon).", "r²SCAN response to a field in VASP (again, by damped steps, as the Born charges had missed their sum rule) (97 atoms): 847 s on 16 vCPUs (AMD EPYC).", "r²SCAN+rVV10 force constants in VASP, 4 runs (97 to 102 atoms): 328 to 511 s each on 16 vCPUs (AMD EPYC).", "r²SCAN+rVV10 elastic constants in VASP, 6 runs (97 to 102 atoms): 535 to 1,375 s each on 16 vCPUs (AMD EPYC, Intel Xeon).", "HSE06 levels in VASP, 4 runs (97 to 102 atoms): 68 to 185 s each on 16 vCPUs (AMD EPYC, Intel Xeon).", "r²SCAN optical spectrum in VASP, 4 runs (97 to 102 atoms): 282 to 601 s each on 16 vCPUs (AMD EPYC, Intel Xeon)."]}